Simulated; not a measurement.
{"formula": "Y2Ir3AuGa4", "space_group": "P-4m2", "property": "Mössbauer parameters", "of": {"nucleus": "197Au"}, "method": {"name": "r²SCAN", "program": "dft", "known_error": "Those of linear gold(I) were 11 to 38% too small, and those of square-planar gold(III) up to 1.9 mm/s off, most of all where the measured one is near zero."}, "notes": ["Spin–orbit coupling is left out, which can move the gradients at and beside Ir and Au. In our tests it moved some heavy elements' by next to nothing, and Bi's in Bi₂Se₃ by over half.", "The line was fitted to shifts from −1.47 to +2.45 mm/s, so one outside that range may be further off."], "values": {"sites": {"Au": {"isomer_shift_mm_per_s": null, "quadrupole_splitting_mm_per_s": 1.96, "Vzz_1e21_V_per_m2": 18.5, "asymmetry": 0, "Vzz_axis": "along c"}}}, "structure": {"cell": {"a": 4.087, "c": 10.871}, "sites": [["Y", "2g", 0, 0.5, 0.2588], ["Ir", "1a", 0, 0, 0], ["Ir", "2g", 0, 0.5, 0.6368], ["Au", "1b", 0.5, 0.5, 0], ["Ga", "1c", 0.5, 0.5, 0.5], ["Ga", "1d", 0, 0, 0.5], ["Ga", "2g", 0, 0.5, 0.862]], "relaxed_in": "r²SCAN", "starting_structure": "a calculated one from the Alexandria database"}, "ground_state": {"method": "r²SCAN", "program": "dft", "energy_above_hull_meV_per_atom": 68, "magnetic_order": "none"}, "notes_on_the_results": {"notes": ["The parameters are for atoms at rest. Velocities are for the γ ray of 77.3 keV. The splitting has the sign of eQVzz, for the ground level's tabulated quadrupole moment Q of +547 mb (Stone, IAEA, INDC(NDS)-0833, 2021).", "At Au the isomer shift comes out as +2.68 mm/s.", "By Löwdin's projections in the DFT code, Au's d orbitals hold 9.51 electrons, and dxy + dx²−y² − (dxz + dyz)/2 − dz² is −0.04, with z along the axis of Vzz. These counts move charge from anions to cations, so they compare only between sites with like neighbours, and to about 0.03 electron. A positive imbalance makes Vzz more positive, but uneven p orbitals, which aren't counted, often outweigh it.", "The isomer shift is against a source in Pt, from the density at the nucleus by a straight line that is fitted to the measured shifts of 12 sites. It misses those by nearly a fifth of their range, so the shift isn't given as a value."]}, "run_times": {"this_property": ["r²SCAN single point with electric field gradients (10 atoms, 2,250 k-points): 2.0 min on 4 vCPUs (Intel Xeon).", "r²SCAN single point with electric field gradients on a coarser k-mesh as a check (10 atoms, 968 k-points): 2.3 min on 4 vCPUs (Intel Xeon).", "r²SCAN single point (10 atoms, 486 k-points): 62 s on 4 vCPUs (Intel Xeon).", "Together these used 21 vCPU-minutes."]}}